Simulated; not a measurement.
{"material": "amorphous Ti₈₆Nb₁₄ oxide", "family": "optical oxide films and glasses", "design": {"base": "Ti", "second": "Nb", "second_percent": 14, "third": null, "third_percent": 0, "fourth": null, "fourth_percent": 0}, "nominal_atomic_percent": {"Nb": 4.56, "O": 67.43, "Ti": 28.01}, "method": "One cell of this glass, which learned potentials quenched from the melt and DFT then relaxed. One cell's values scatter about the glass's. Springs kept the hot anions from pairing. So fast a quench leaves more disorder than a real glass has, and the composition may really crystallise or unmix. VASP then calculated the cells in r²SCAN+rVV10 at one k-point, without spin. A cell counts as relaxed if no force is over 0.15 eV/Å. A learned potential proposes how the ions follow a strain or a field, and directions in which it slides are pinned. That can leave one cell's modulus a fifth too high. The moduli are Voigt's averages, an upper bound. Neighbours are counted within 1.32 times the cation's usual distance to its three nearest anions, and their means are over the cations. The mean bond length averages each kind of bond's median. The formation energy is from the elements' crystals and molecules, whose runs had their own cutoff and k-meshes, with no correction. The electrons' responses are plain r²SCAN's. The spectrum is of independent electrons on a finer mesh, with the empty bands raised by HSE06's shift. Tauc's line is fitted where α is 30,000 to 200,000 per cm, and no gap is given where it ends well below the cells' lowest transitions. The index is at 633 nm, from ε∞ in a finite field, with that spectrum's dispersion.", "check_against_measurements": {"summary": "Against measurements on dense films and bulk glasses of oxides and oxynitrides, this method's mean error, and its root-mean-square error in a change, were: density 1% low and 5% (45 cases); Young's modulus 18% low and 21% (29 cases); index 1% high and 3% (34 cases); dielectric constant κ 3% low and 37% (76 cases); Tauc gap 13% low and 23% (31 cases, and 1 with no value). Over amorphous materials of all sorts, they were 1% high and 2% for 50 bond lengths, and 1% high and 13% for 53 coordination numbers. No formation energy or thermal conductivity was compared.", "properties": {"density": {"bar": "met", "least_change_taken_as_resolved": "12%"}, "Young's modulus": {"bar": "missed, with an error in a change of 21% (23% among films), against a bar of 11% and 64% for predicting no change", "least_change_taken_as_resolved": "26%"}, "refractive index": {"bar": "missed, with an error in a change of 4.1% among films, against a bar of 3.5% and 19% for predicting no change", "least_change_taken_as_resolved": "7%"}, "dielectric constant κ": {"bar": "missed, with an error in a change of 37% (45% among films), against a bar of 15% and 90% for predicting no change", "least_change_taken_as_resolved": "57%"}, "Tauc gap": {"bar": "missed, with an error in a change of 23%, against a bar of 9% and 39% for predicting no change", "least_change_taken_as_resolved": "26%"}, "mean bond length": {"bar": "missed, with an error in a change of 2.7% among films, against a bar of 2% and 22% for predicting no change", "least_change_taken_as_resolved": "4%"}, "mean coordination number": {"bar": "missed, with an error in a change of 13% (15% among films), against a bar of 10% and 69% for predicting no change", "least_change_taken_as_resolved": "17%"}}}, "atoms_in_the_cell": {"Nb": 6, "O": 69, "Ti": 27}, "density_g_per_cm3": 4.183, "youngs_modulus_gpa": 124.249, "mean_coordination": 5.758, "mean_bond_length_angstrom": 1.944, "formation_energy_ev_per_atom": -3.201, "static_dielectric_constant": 36.078, "refractive_index": 2.454, "tauc_gap_ev": 3.883, "bulk_modulus_gpa": 102.49, "shear_modulus_gpa": 47.864, "electronic_dielectric_constant": 5.641, "hse06_gap_between_levels_at_gamma_ev": 3.942, "failures": [], "structure_from_the_learned_potential": {"cubic_cell_side_angstrom": 10.538, "positions_angstrom": {"Nb": [[9.23, 6.173, 3.724], [10.233, 0.478, 6.301], [1.628, 9.613, 0.603], [7.652, 7.064, 9.25], [3.258, 2.034, 0.747], [4.073, 6.796, 0.71]], "O": [[0.187, 0.208, 1.117], [0.14, 2.237, 5.703], [7.5, 8.743, 10.138], [5.059, 7.134, 5.02], [8.951, 6.061, 10.429], [6.442, 3.21, 3.229], [2.319, 9.304, 9.411], [5.535, 10.476, 1.366], [5.304, 2.398, 6.084], [9.514, 10.266, 4.574], [1.524, 3.088, 8.124], [1.952, 7.479, 0.675], [0.411, 4.794, 0.814], [8.758, 9.896, 2.124], [2.81, 5.661, 2.128], [8.427, 7.689, 3.102], [7.22, 0.892, 3.183], [3.059, 0.008, 1.47], [9.878, 2.951, 9.995], [4.511, 1.025, 3.796], [3.696, 8.069, 2.378], [2.855, 3.498, 10.257], [1.805, 1.151, 10.179], [1.3, 4.364, 4.207], [9.119, 7.039, 8.056], [8.8, 10.0, 7.141], [5.98, 10.237, 8.159], [0.731, 0.345, 7.966], [4.462, 4.584, 4.354], [5.417, 5.84, 1.678], [2.085, 7.127, 4.62], [1.095, 9.026, 2.59], [9.215, 4.267, 4.583], [3.513, 0.493, 7.02], [0.99, 8.087, 7.231], [2.315, 2.827, 2.141], [7.522, 8.241, 5.383], [4.435, 0.893, 9.661], [1.395, 10.226, 5.829], [0.32, 6.323, 2.716], [7.936, 2.331, 5.196], [9.277, 2.057, 7.653], [9.952, 2.008, 3.039], [7.122, 5.72, 4.361], [9.855, 6.754, 5.371], [4.879, 8.303, 10.451], [3.6, 5.85, 9.742], [6.642, 2.265, 8.219], [7.129, 0.803, 10.428], [7.579, 3.781, 9.823], [10.308, 8.445, 10.524], [6.529, 10.52, 5.498], [5.036, 2.542, 1.128], [2.855, 2.611, 5.57], [2.705, 4.916, 6.741], [1.022, 5.91, 8.925], [5.542, 5.221, 6.797], [6.063, 9.009, 3.257], [1.634, 0.842, 3.686], [9.404, 0.541, 9.622], [4.389, 3.487, 8.166], [10.495, 4.667, 6.772], [3.584, 9.516, 4.557], [8.14, 2.609, 1.384], [6.678, 7.674, 7.596], [3.558, 8.356, 7.126], [8.639, 4.746, 2.328], [7.823, 4.528, 7.227], [6.334, 5.807, 9.385]], "Ti": [[4.25, 3.977, 6.082], [6.501, 6.66, 5.889], [10.526, 0.275, 3.022], [1.35, 3.729, 5.869], [0.556, 1.846, 9.065], [7.165, 9.415, 6.83], [1.526, 4.478, 2.393], [9.074, 9.793, 0.316], [0.031, 6.601, 7.116], [5.686, 10.003, 10.104], [3.494, 7.923, 5.423], [2.168, 9.49, 7.612], [2.727, 4.469, 8.691], [6.179, 1.561, 4.68], [4.885, 1.277, 7.909], [4.48, 9.739, 2.822], [8.981, 3.488, 6.329], [6.332, 4.167, 8.316], [5.82, 4.941, 3.265], [6.571, 1.627, 1.571], [8.485, 2.98, 3.384], [8.196, 2.007, 9.298], [2.869, 0.8, 4.948], [7.755, 9.378, 3.716], [1.879, 7.427, 2.859], [0.39, 6.492, 10.471], [8.979, 4.194, 0.535]]}}, "structure_relaxed_by_dft": {"cubic_cell_side_angstrom": 10.545, "positions_angstrom": {"Nb": [[9.231, 6.157, 3.731], [10.218, 0.489, 6.314], [1.625, 9.628, 0.591], [7.658, 7.064, 9.264], [3.267, 2.022, 0.751], [4.073, 6.792, 0.73]], "O": [[0.18, 0.221, 1.118], [0.125, 2.247, 5.713], [7.503, 8.752, 10.135], [5.099, 7.159, 5.041], [8.963, 6.075, 10.433], [6.451, 3.222, 3.267], [2.289, 9.311, 9.408], [5.538, 10.478, 1.359], [5.319, 2.409, 6.083], [9.525, 10.275, 4.572], [1.514, 3.087, 8.113], [1.952, 7.488, 0.68], [0.437, 4.835, 0.803], [8.749, 9.886, 2.115], [2.809, 5.674, 2.14], [8.433, 7.682, 3.106], [7.235, 0.917, 3.174], [3.062, 10.541, 1.473], [9.902, 2.956, 10.017], [4.52, 1.007, 3.815], [3.698, 8.069, 2.39], [2.863, 3.456, 10.224], [1.801, 1.131, 10.198], [1.301, 4.356, 4.214], [9.131, 7.024, 8.058], [8.799, 10.012, 7.165], [5.968, 10.238, 8.166], [0.724, 0.36, 7.963], [4.452, 4.612, 4.363], [5.421, 5.842, 1.685], [2.104, 7.118, 4.64], [1.078, 9.034, 2.592], [9.208, 4.263, 4.587], [3.516, 0.511, 7.003], [0.972, 8.105, 7.248], [2.3, 2.83, 2.124], [7.544, 8.246, 5.396], [4.437, 0.894, 9.668], [1.385, 10.237, 5.838], [0.331, 6.325, 2.745], [7.966, 2.301, 5.194], [9.266, 2.059, 7.666], [9.96, 2.007, 3.029], [7.13, 5.724, 4.362], [9.861, 6.752, 5.374], [4.874, 8.306, 10.461], [3.587, 5.829, 9.781], [6.634, 2.267, 8.245], [7.139, 0.788, 10.425], [7.609, 3.802, 9.797], [10.309, 8.464, 10.528], [6.55, 10.534, 5.509], [5.041, 2.55, 1.141], [2.859, 2.621, 5.571], [2.699, 4.911, 6.755], [1.04, 5.907, 8.913], [5.533, 5.23, 6.803], [6.077, 9.037, 3.276], [1.634, 0.834, 3.696], [9.427, 0.56, 9.633], [4.396, 3.494, 8.158], [10.486, 4.664, 6.779], [3.562, 9.518, 4.55], [8.119, 2.622, 1.347], [6.695, 7.676, 7.607], [3.564, 8.385, 7.121], [8.685, 4.732, 2.317], [7.802, 4.545, 7.197], [6.334, 5.815, 9.392]], "Ti": [[4.253, 3.978, 6.092], [6.533, 6.651, 5.909], [0.013, 0.258, 3.02], [1.349, 3.721, 5.88], [0.561, 1.845, 9.08], [7.167, 9.421, 6.838], [1.524, 4.484, 2.401], [9.07, 9.812, 0.315], [0.028, 6.594, 7.115], [5.684, 9.991, 10.103], [3.522, 7.929, 5.42], [2.148, 9.492, 7.597], [2.697, 4.486, 8.7], [6.207, 1.572, 4.693], [4.888, 1.289, 7.915], [4.488, 9.75, 2.827], [8.978, 3.497, 6.322], [6.322, 4.176, 8.315], [5.817, 4.944, 3.283], [6.572, 1.614, 1.561], [8.499, 2.964, 3.358], [8.205, 2.008, 9.312], [2.88, 0.8, 4.97], [7.783, 9.37, 3.719], [1.873, 7.432, 2.88], [0.406, 6.518, 10.463], [9.0, 4.212, 0.514]]}}, "run_times": ["melt and quench on the learned potential PET-MAD-S 1.6 (with VASP's single points, to correct its pressure), 6 runs (98 to 102 atoms): 5,739 to 6,179 s each on 4 vCPUs (AMD EPYC).", "r²SCAN+rVV10 relaxation in VASP, 6 runs (98 to 102 atoms): 673 to 5,869 s each on 16 vCPUs (AMD EPYC).", "r²SCAN response to a field in VASP, 4 runs (98 to 102 atoms): 999 to 2,272 s each on 16 vCPUs (AMD EPYC, Intel Xeon).", "r²SCAN+rVV10 force constants in VASP, 4 runs (98 to 102 atoms): 997 to 1,742 s each on 16 vCPUs (AMD EPYC, Intel Xeon).", "r²SCAN+rVV10 elastic constants in VASP, 6 runs (98 to 102 atoms): 1,468 to 3,609 s each on 16 vCPUs (AMD EPYC, Intel Xeon).", "HSE06 levels in VASP, 4 runs (98 to 102 atoms): 175 to 415 s each on 16 vCPUs (AMD EPYC, Intel Xeon).", "r²SCAN optical spectrum in VASP, 4 runs (98 to 102 atoms): 902 to 1,324 s each on 16 vCPUs (AMD EPYC)."]}